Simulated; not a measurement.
{"series": "MoN*, on the clean faces of conductors", "what_changes": "the face", "about": "These values are gathered from the members' own records, and the series may have further members that aren't given here. A pair of members is compared in the methods that have both. The methods disagree on it if two put it in opposite orders, each by more than any stated margin, and it's otherwise too close to tell if one is within that margin. Signs are counted likewise. A percentage is null where the mean size is within the margin. Agreement between methods doesn't show that they're right.", "quantities": [{"quantity": "the energy of Mo(solid) + NH3(g) → MoN* + 1.5 H2(g), in eV", "methods_and_checks": ["Plane-wave PAW DFT. rev-vdW-DF2 made the structures and vibrations, from starts that learned potentials proposed, and r²SCAN+rVV10, optB88-vdW and RPBE are single points on those structures. optB88-vdW is close kin to rev-vdW-DF2, so their agreement shows little, and RPBE has no dispersion, so it binds large fragments too weakly. A star marks what is adsorbed. Each fragment is alone in its cell on a clean face, where a film that grows is crowded and rough. Energies are electronic, with no zero-point energy unless they say so. Against 9 binding energies of H, O and small molecules on Ru, Rh and Ir, derived from measurements, the mean absolute error was 0.33 eV (29% of the mean size) in rev-vdW-DF2, 0.49 (43%) in r²SCAN+rVV10, 0.33 (29%) in optB88-vdW and 0.29 (25%) in RPBE. In rev-vdW-DF2, all of them were too strong. RPBE's error is mostly that of NH₃ and two alkanes, which it binds too weakly or not at all. In rev-vdW-DF2, 7 differences between them of over 0.2 eV (0.61 on average) were 25% off, and 100% had the right sign. So rev-vdW-DF2 missed our pass mark (0.2 eV and 25%, with differences under 50% off and 85% right in sign). Trends between faces are barely tested. No measured case had a halogen, a precursor or a large ligand, or was on Mo or a compound. In all 26 whole reactions that were checked against tabulated enthalpies (of metal halides, carbonyls and RuO₄), all four methods put the way from the gaseous precursor to the film too far uphill, by a mean 1.6 to 1.9 eV a molecule (47% to 57% of the mean size). Their spread doesn't show this error, and how it's shared among the steps is unknown."], "members": [{"member": "Mo(110)", "rev-vdW-DF2": 0.13, "r²SCAN+rVV10": 0.22, "optB88-vdW": 0.02, "RPBE": 0.43}, {"member": "Mo(111)", "rev-vdW-DF2": -0.21, "r²SCAN+rVV10": -0.17, "optB88-vdW": -0.27, "RPBE": 0.09}, {"member": "β-Mo₂N(001)", "rev-vdW-DF2": 1.34, "r²SCAN+rVV10": 1.53, "optB88-vdW": 1.19, "RPBE": 1.8}], "agreement": {"margin": 0.05, "all methods but RPBE": {"on_each_member's_sign": {"agree": 2, "disagree": 0, "too_close_to_tell": 1}, "on_each_pair's_order": {"agree": 3, "disagree": 0}}, "all methods": {"on_each_member's_sign": {"agree": 1, "disagree": 1, "too_close_to_tell": 1}, "on_each_pair's_order": {"agree": 3, "disagree": 0}}, "r²SCAN+rVV10 against rev-vdW-DF2": {"on_each_member's_sign": {"agree": 3, "disagree": 0}, "on_each_pair's_order": {"agree": 3, "disagree": 0}, "mean_difference": 0.107, "mean_absolute_difference_as_percent_of_the_mean_size": 19.0, "mean_absolute_difference_in_changes_between_members_as_percent_of_their_mean_size": 9.7}, "optB88-vdW against rev-vdW-DF2": {"on_each_member's_sign": {"agree": 2, "disagree": 0, "too_close_to_tell": 1}, "on_each_pair's_order": {"agree": 3, "disagree": 0}, "mean_difference": -0.107, "mean_absolute_difference_as_percent_of_the_mean_size": 19.0, "mean_absolute_difference_in_changes_between_members_as_percent_of_their_mean_size": 5.8}, "RPBE against rev-vdW-DF2": {"on_each_member's_sign": {"agree": 2, "disagree": 1}, "on_each_pair's_order": {"agree": 3, "disagree": 0}, "mean_difference": 0.353, "mean_absolute_difference_as_percent_of_the_mean_size": 63.1, "mean_absolute_difference_in_changes_between_members_as_percent_of_their_mean_size": 10.3}}}]}